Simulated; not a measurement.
{"formula": "Sc3Co", "space_group": "Immm", "property": "relaxed structure and formation energy", "method": {"name": "r²SCAN", "program": "dft", "known_error": "On magnetic metals in our tests, it missed measured formation enthalpies by 0.08 eV per atom and volumes by 2% on average. Its competing phases and elements may have used any of our builds. Put on one zero, their energies agreed within 0.13 meV per atom in nine of ten, but about one magnetic run in fifty ended in another state."}, "notes": ["A learned potential took the relaxation's first steps, and DFT finished it. No distortion of lower symmetry was looked for, except any that an order of spins or orbitals brings, so the crystal may be unstable against one.", "The hull is built from a list of measured and predicted phases of these elements, in the same method. Most of those were relaxed by a learned potential and then loosely by DFT, which in a few left the potential's cell as it was.", "In our tests the cohesive energies of 22 transition metals missed by 0.4 eV per atom on average, and a compound carries its elements' errors in proportion.", "The states at the Fermi level are averaged over about 0.1 eV.", "A label such as Sc1 counts that element's sites, in the structure's order.", "The formation energy is relative to hcp Sc (ferromagnetic in r²SCAN, unlike the real metal; the moments lower that metal by about 40 meV per Sc atom) and ferromagnetic fcc Co (lower in r²SCAN than its usual form).", "r²SCAN puts the magnetic metals Cr, Fe and Co too low in energy beside many of their compounds, so one that has been made can seem unstable, most of all where that element is among its competing phases. In our tests, the formation energies of CoSb, Co₂P, Zr₂Co, HfCo₂, FeGe, FeSi and Cr₃Si lay about 0.1 to 0.2 eV per atom above measured ones, but those of Pt's alloys with Cr or Fe (CrPt₃, FePt, FePt₃ and Fe₃Pt) lay about as far below.", "r²SCAN can give a metal moments that are too large, or that the real one lacks, and can choose the wrong order."], "values": {"formation_energy_eV_per_atom": -0.112, "energy_above_hull_meV_per_atom": 35, "cohesive_energy_eV_per_atom": 4.31, "band_gap_eV": 0.0, "states_at_fermi_level_per_eV_per_atom": 0.9, "unenhanced_sommerfeld_coefficient_mJ_per_K2_per_mol_of_atoms": 2.12, "density_g_per_cm3": 4.03, "volume_Å3_per_atom": 19.96, "magnetic_order": "ferrimagnetic", "kind_of_order_is_decided_in_this_method": true, "net_moment_μB_per_formula_unit": 0.13, "dimensions_of_bonding": 3, "is_polar": false, "nearest_neighbours_Å": {"Sc–Co": 2.59}, "neighbours": {"Sc1": "4 Co at 2.94 Å and 10 Sc (4 at 3.15, 2 at 3.30 and 4 at 3.40 Å)", "Sc2": "2 Co at 2.59 Å (79° apart) and 10 Sc at 3.10 to 3.40 Å", "Co": "8 Sc (4 at 2.59 and 4 at 2.94 Å)"}, "shortest_distances_of_other_pairs_Å": {"Co–Co": 3.3}, "lowest_mixture_of_other_formulas": [{"formula": "ScCo", "space_group": "Pm-3m", "share_of_atoms": 0.5, "formation_energy_eV_per_atom": -0.295, "structure_is_from": "the Materials Project"}, {"formula": "Sc", "share_of_atoms": 0.5}], "energy_above_that_mixture_meV_per_atom": 35}, "structure": {"cell": {"a": 3.301, "b": 4.866, "c": 9.939}, "sites": [["Sc", "2a", 0, 0, 0], ["Sc", "4j", 0.5, 0, 0.2988], ["Co", "2c", 0.5, 0.5, 0]], "relaxed_in": "r²SCAN", "before_relaxation": {"source": "a calculated one from the Alexandria database", "space_group": "Immm", "cell": {"a": 3.298, "b": 4.85, "c": 9.811}, "sites": [["Sc", "2a", 0, 0, 0], ["Sc", "4j", 0.5, 0, 0.3005], ["Co", "2c", 0.5, 0.5, 0]]}}, "notes_on_the_results": {"notes": ["Another structure of this formula, one built by analogy with a form of Y₃Co, in space group P2_12_12_1, lies 19 meV per atom below the crystal. That structure has a formation energy of −0.131 eV per atom and 20.1 Å³ per atom, and is listed with 16 atoms in its primitive cell. On its own mesh of k-points, that structure's gap is zero in r²SCAN.", "Another structure of this formula, in space group Pnma, lies 16 meV per atom below the crystal."]}, "run_times": {"relaxation_and_ground_state": ["The learned potential PET-OMat, first guess at the structure, which DFT may not use (4 atoms): 8 s on 4 vCPUs (AMD EPYC).", "r²SCAN single point, 7 runs: from 6 s (4 atoms, 128 k-points, spin-polarised) to 18 s (8 atoms, 270 k-points, spin-polarised, light settings) on 4 vCPUs (Intel Xeon), summing to 75 s.", "r²SCAN single point, 9 runs (spin-polarised): from 12 s (8 atoms, 256 k-points, light settings) to 2.3 min (16 atoms, 960 k-points) on 16 vCPUs (Intel Xeon), summing to 6.9 min.", "r²SCAN relaxation, 5 runs (spin-polarised): from 14 s (4 atoms, 480 k-points, 6 steps) to 3.3 min (16 atoms, 960 k-points, 4 steps) on 16 vCPUs (Intel Xeon), summing to 5.2 min.", "r²SCAN single point with band energies (4 atoms, 3,840 k-points, bands at 408 k-points, spin-polarised): 27 s on 16 vCPUs (Intel Xeon).", "Together these used 3.4 vCPU-hours."]}}